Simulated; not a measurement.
{"property": "capture of carriers at a defect's level", "host": "monoclinic HfO₂", "formula": "HfO2", "space_group": "P2_1/c", "defect": "La on a site of Hf next to Sr on a site of Hf", "symbol": "La_Hf–Sr_Hf", "level": "(-1/-2)", "method": "Every value is calculated by DFT, and not measured, in our plane-wave PAW DFT code. Each is under its method's name: the screened hybrid HSE06; DD-r²SCAN, which is r²SCAN with a share of 1/ε∞ = 0.22 of unscreened exact exchange; the middle-range hybrid HISS; or plain r²SCAN, whose gap is too narrow. The cell has 144 sites, on r²SCAN's lattice, with one mean-value k-point and smooth cutoffs centred on 510 eV (HSE06 and HISS) and 540 eV (DD-r²SCAN and r²SCAN). Each charge's start came from a search of many sites, shapes and spins in r²SCAN and HSE06, on an earlier build. HSE06 relaxed those starts. To find two states that a downhill path joins, one charge's structure is then given the other charge and relaxed. Each method relaxed both states at those spins, and followed each along the line through the minima, with closed shells kept unpolarised. Lower electronic states were searched for at both minima's structures, and not at the other points. The points take a looser SCF tolerance than the default, which moved a test's energy by under 0.2 meV. Where the carrier leaves its orbital on the defect, the difference of the two curves is extended as a straight line. Levels have Kumagai and Oba's correction (Phys. Rev. B 89, 195205), and count from that method's own band edges. The ions beyond the cell are added, as a second vibration that a point charge displaces, to the relaxation energies, Huang–Rhys factors, light, barriers and cross-sections. Cross-sections follow Alkauskas, Yan and Van de Walle (Phys. Rev. B 90, 075202), on each method's anharmonic curves. All take HSE06's electron–phonon coupling with the bands within 26 meV of the edge, uncorrected for the cell's charge, and a point charge's Sommerfeld factor at HSE06's harmonic mean mass. That analysis is by our own code. There is no spin–orbit coupling, dispersion term, vibrational entropy or narrowing of the gap by vibrations.", "lab_check": {"result": "This kind missed most of the marks that were set before it was compared with measurements. Only its levels passed. The figures are HSE06's, mostly for Si, Ge and GaN, and no gate oxide or silicon nitride was checked.", "levels": "Passed in HSE06 and DD-r²SCAN, and missed in the other two. 55 of 57 were found, and missed by 0.13 eV on average (10% of the gap), and by up to 0.67. DD-r²SCAN's missed by 0.13, HISS's by 0.18 and r²SCAN's by 0.28. Differences within a host missed by 0.14 eV, which is 90% of their mean size, though those over 0.2 eV had the right sign in 93% of pairs. The only three in oxides (Ga₂O₃ and ZnO) were all about 0.4 eV too shallow (34 to 71% of their depth). HSE06's gaps of GaN and AlN are 8% too narrow, and the other hybrids' 5 to 16% too wide. Oxides' gaps may be further off.", "relaxation_energies": "Missed. 20 were too large by 0.17 eV on average (53% of the measured mean), as an offset and not a factor, and the other hybrids' were larger still. In GaN about 0.07 eV of that comes from how the measured ones are defined. Changes within a host were good to 28%, and those over 0.1 eV had the right sign in 96% of pairs. Ten phonon energies were 37% too low, largely as they leave out the ions beyond the cell.", "light": "Missed. All 16 energies were too low, by 0.45 eV on average (17%; DD-r²SCAN's missed by 12% and HISS's by 11%) and by up to 1.3 in ZnO, though changes over 0.2 eV within a host all had the right sign. Ten widths in GaN were within 11% on average, but their order was unreliable.", "cross_sections": "Missed badly. 30 of 44 got a value. The 16 that release under three times their relaxation energy were off by a median factor of 10, and by up to 10⁵. The other 14 were off by a median factor of about 6,000, and by up to 10¹⁰ or more, nearly all too low, as were all 7 at attractive centres.", "barriers": "Missed. The cross-sections' own had a value for only 11, which missed by 0.02 eV on average, or as much as their size. Of the 16 classical barriers on the curves, 8 were under 0.1 eV, and the rest were 0.12 to 2.3 eV. So a high barrier or a small cross-section here doesn't show that the real capture is slow."}, "known_error": "A random sample, of 69 levels of 25 defects, was repeated in HSE06 in a cell about twice as large, at one k-point. In gaps over 2 eV the levels moved by 0.3% of the gap on average, the relaxation energies by 1.5% of their mean and the barriers by 5% of theirs. In narrower gaps those were 1.3%, 7% and 27%, the last mostly in a few cases. Cross-sections typically moved under twofold, but at worst by over 10⁵ (in Ge). By the later, fuller set of those repeats, about one in nine distances between the minima, and one in seven Huang–Rhys factors, moved by 10% or more. Searching 26 crossings in all coordinates changed their barriers by about 20% of their mean, and lowered 5 by over 0.1 eV. In a small cell, VASP's HSE06 repeated 172 sums of the two relaxation energies to 0.3% of their mean in the wider gaps, and to 0.5% in the narrower. In one more it ended in another electronic state, and was 55% higher. A barrier that rests on an extended curve is rough. Searching 61 defects again, with three times the random moves, found a lower state at 7 of their 183 stable charges (4%).", "definitions": "Q is the mass-weighted distance along the straight line from the higher charge's minimum (x = 0) to the lower's (x = 1). A charge's relaxation energy is its energy at the other's structure above its own minimum. Its phonon energy is from the cell's curvature along Q about that minimum, and its Huang–Rhys factor counts the phonons in its relaxation. A barrier on the curves is the least classical energy at which the two states meet, with the carrier at its band's edge. Tunnelling or a crossing off the line can make a real activation energy far lower, and a repulsive centre's field adds to it. Marcus's is (released − λ)²/4λ, for the mean relaxation energy λ, where the two are within twofold. A capture is inverted if it releases more than the final charge's relaxation energy. Light's energies are vertical ones, between the level and that band's edge. They're given where they lie in the gap and both charges keep the carrier on the defect, and don't show that it glows. A width is at half height, for a Gaussian. It takes one vibration along the line for all those in the cell, and so is narrower than they would give wherever soft and stiff ones both take part. A cross-section is for direct capture by many phonons alone, into one final structure, and is the coefficient over √(3kT/m), with the density-of-states mass. It leaves out capture through excited or hydrogen-like states, other vibrations, Auger capture and light, so a real one can be far larger. The carrier is taken to be in its band, though many oxides trap holes by themselves. A host's atom between the sites, with an empty site beside it, has sometimes just swung aside by about 1 Å, with its bonds whole. A small v is a vacancy.", "notes_with_values_in_HSE06_unless_they_name_another_method": ["In this host HSE06 traps a hole with no defect, about 0.11 eV from its band's edge. So a defect binds one only by as much as its level is deeper than that.", "Some of these results are doubtful; see the notes after them."], "band_gap_eV": {"HSE06": 5.72, "DD-r²SCAN": 6.58, "HISS": 6.58, "r²SCAN": 4.59}, "level_above_valence_band_eV": {"HSE06": 2.17, "DD-r²SCAN": 2.45, "HISS": 2.77, "r²SCAN": 1.18}, "distance_between_the_minima_u½Å": {"HSE06": 6.6, "DD-r²SCAN": 6.68, "HISS": 6.63, "r²SCAN": 6.55}, "longest_move_of_an_atom_Å": {"HSE06": 1.04, "DD-r²SCAN": 1.05, "HISS": 1.06, "r²SCAN": 1.02}, "part_of_each_relaxation_energy_from_ions_beyond_the_cell_eV": 0.28, "states": [{"charge": -1, "net_spin_μB": 0, "structure_in_HSE06": "One O lies between the sites, with 1 O at 1.45 Å, 2 Hf at 2.14 to 2.62 Å and 1 La at 2.63 Å. One Sr lies on a 7-fold site of Hf, with 8 O at 2.26 to 3.10 Å. One La lies 0.32 Å from a 7-fold site of Hf, with 8 O at 2.23 to 2.66 Å. A 3-fold site of O is empty, 1.59 Å from the O, 3.66 Å from the Sr and 1.78 Å from the La.", "relaxation_is_a_rough_one_from_an_extended_curve_in": "HSE06, DD-r²SCAN and r²SCAN", "relaxation_energy_eV": {"HSE06": 2.79, "DD-r²SCAN": 2.78, "HISS": 3.23, "r²SCAN": 1.69}, "phonon_energy_meV": {"HSE06": 70, "DD-r²SCAN": 69, "HISS": 76, "r²SCAN": 61}, "Huang_Rhys_factor": {"HSE06": 39.0, "DD-r²SCAN": 40.0, "HISS": 42.0, "r²SCAN": 26.0}}, {"charge": -2, "net_spin_μB": 1, "structure_in_HSE06": "One Sr lies on a 7-fold site of Hf, with 7 O at 2.26 to 2.53 Å. One La lies on a 7-fold site of Hf, with 8 O at 2.23 to 2.71 Å. Those two atoms are 3.78 Å apart.", "relaxation_energy_eV": {"HSE06": 3.7, "DD-r²SCAN": 3.9, "HISS": 3.9, "r²SCAN": 3.65}, "phonon_energy_meV": {"HSE06": 43, "DD-r²SCAN": 43, "HISS": 44, "r²SCAN": 41}, "Huang_Rhys_factor": {"HSE06": 84.0, "DD-r²SCAN": 87.0, "HISS": 86.0, "r²SCAN": 86.0}}], "electron_capture": {"reaction": "La_Hf–Sr_Hf(-1) + e⁻ → La_Hf–Sr_Hf(-2)", "centre": "repulsive", "energy_released_eV": {"HSE06": 3.55, "DD-r²SCAN": 4.13, "HISS": 3.8, "r²SCAN": 3.41}, "barrier_rests_on_an_extended_curve_in": "HSE06, DD-r²SCAN, HISS and r²SCAN", "barrier_on_the_curves_eV": {"HSE06": 0.04, "DD-r²SCAN": 0.01, "HISS": 0.07, "r²SCAN": 0.03}, "Marcus's_barrier_eV": {"HSE06": 0.01, "DD-r²SCAN": 0.05, "HISS": 0.0}, "emitted_light_eV": {"DD-r²SCAN": 0.23}, "doubts_on_the_cross_section": "The coupling along the line is very weak, as it is where symmetry forbids it, so other vibrations, or a band just past the edge, may carry the capture. In HSE06, HISS and r²SCAN the curves cross close to the minimum at which the coupling was taken, where a coupling that is linear in the move vanishes, so the cross-section may be off tenfold or more, mostly by being too small. The coupling was taken at a minimum beyond the stretch over which the curves follow one orbital, so it may be another orbital's.", "direct_multiphonon_cross_section_at_300_K_cm²": {"HSE06": 7.6e-23, "HISS": 5.2e-23, "r²SCAN": 9.3e-23}, "its_range_among_the_hybrids_in_decades": 0.2, "in_HSE06": {"coupling_eV_per_u½Å": 0.0004, "coupling_taken_at": "La_Hf–Sr_Hf(-1)", "Sommerfeld_factor_at_300_K": 0.009, "coefficient_at_300_K_cm³_per_s": 7.1e-16, "cross_section_cm²": {"150 K": 1.7e-23, "450 K": 1.6e-22}, "its_activation_energy_near_300_K_eV": 0.05}}, "hole_capture": {"reaction": "La_Hf–Sr_Hf(-2) + h⁺ → La_Hf–Sr_Hf(-1)", "centre": "attractive", "energy_released_eV": {"HSE06": 2.17, "DD-r²SCAN": 2.45, "HISS": 2.77, "r²SCAN": 1.18}, "barrier_rests_on_an_extended_curve_in": "HSE06, DD-r²SCAN and r²SCAN", "barrier_on_the_curves_eV": {"DD-r²SCAN": 0.08, "r²SCAN": "0.2 to 0.3, by where the extension begins"}, "Marcus's_barrier_eV": {"HSE06": 0.09, "DD-r²SCAN": 0.06, "HISS": 0.04}, "absorbed_light_that_frees_the_carrier_eV": {"DD-r²SCAN": 6.35}, "doubts_on_the_cross_section": "The coupling was taken at a minimum beyond the stretch over which the curves follow one orbital, so it may be another orbital's. An attractive centre often captures much faster through its hydrogen-like states. A value over 1.4e-14 cm² passes what s-wave scattering allows at 300 K, so it only shows that the capture is very fast.", "direct_multiphonon_cross_section_at_300_K_cm²": {"HSE06": 2.6e-15, "DD-r²SCAN": 8.2e-13, "HISS": 2.3e-14}, "its_range_among_the_hybrids_in_decades": 2.5, "in_HSE06": {"coupling_eV_per_u½Å": 0.026, "coupling_taken_at": "La_Hf–Sr_Hf(-1)", "Sommerfeld_factor_at_300_K": 30.0, "coefficient_at_300_K_cm³_per_s": 1.7e-08, "cross_section_cm²": {"150 K": 1.2e-17, "450 K": 1.5e-14}, "its_activation_energy_near_300_K_eV": 0.14}}, "agreement_between_methods": {"the_level_lies": {"in the gap's lower half": "HSE06, DD-r²SCAN, HISS and r²SCAN"}, "the_lower_barrier_on_the_curves_is": {"the electron's": "HSE06, DD-r²SCAN and HISS"}, "the_electron's_capture_is": {"not inverted": "HSE06, HISS and r²SCAN", "inverted": "DD-r²SCAN"}, "the_hole's_capture_is": {"not inverted": "HSE06, DD-r²SCAN, HISS and r²SCAN"}, "range_of_λ_among_the_hybrids_as_percent_of_its_mean": 9}, "atoms_in_HSE06": {"orbital_that_takes_the_carrier": "By Löwdin's projections at x = 0.44 and one k-point, which can make like atoms differ, it has 42% on O1 (mostly p), 32% on O2 (mostly p) and 10% on O11 (mostly p), and 3% on the half of the atoms that is furthest from the defect.", "bonds_and_near_distances_that_change_most_Å_from_-1_to_-2": ["O1–O2 1.445 → 2.667", "Hf2–O1 3.186 → 2.091", "Hf3–O1 2.622 → 3.025", "O1–O11 2.49 → 2.10", "O1–La1 2.632 → 2.362", "Hf4–O2 2.194 → 1.978", "Hf4–O12 2.133 → 2.308"], "columns": "atom | place at x = 0, in Å from the defect's middle | move to x = 1, in Å | moments at x = 0 and 1, in μB | Bader charges likewise", "nearest_atoms": ["O1 | 0.27 -0.88 1.05 | 0.43 0.85 0.41 | 0.00 0.42 | -0.71 -1.09", "Sr1 | -0.34 -1.18 -2.22 | -0.04 -0.03 0.04 | 0.00 0.00 | 1.59 1.59", "La1 | -0.72 1.47 0.39 | -0.04 0.05 0.03 | 0.00 0.01 | 2.19 2.19", "O2 | 0.30 -1.92 0.04 | 0.10 -0.23 -0.18 | 0.00 0.00 | -0.78 -1.35", "O3 | 1.18 0.37 -1.11 | -0.04 -0.01 -0.02 | 0.00 0.03 | -1.39 -1.38", "Hf1 | 2.18 -0.96 0.09 | -0.16 -0.03 0.06 | 0.00 0.02 | 2.70 2.74", "O4 | -1.88 0.16 -1.00 | -0.02 0.03 0.01 | 0.00 0.00 | -1.37 -1.37", "O5 | 0.28 3.35 -0.27 | 0.00 0.01 -0.01 | 0.00 0.00 | -1.35 -1.35", "O6 | 0.71 -3.08 -2.83 | 0.04 0.04 -0.08 | 0.00 0.00 | -1.36 -1.35", "O7 | -1.32 0.29 -3.69 | -0.01 0.00 0.01 | 0.00 0.00 | -1.40 -1.40", "O8 | 2.93 0.18 1.68 | 0.25 -0.03 0.02 | 0.00 0.00 | -1.42 -1.42", "O9 | -0.07 2.32 2.51 | 0.02 0.08 0.01 | 0.00 0.00 | -1.36 -1.35", "Hf2 | 1.62 1.34 2.89 | 0.01 -0.04 -0.11 | 0.00 -0.01 | 2.71 2.74", "O10 | -2.17 0.01 1.75 | 0.00 -0.02 0.00 | 0.00 0.00 | -1.38 -1.39", "O11 | 0.36 -0.19 3.43 | -0.12 0.03 0.07 | 0.00 0.46 | -1.35 -1.07", "Hf3 | -1.32 -1.35 3.08 | -0.12 -0.04 0.04 | 0.00 0.00 | 2.77 2.76", "Hf4 | -1.03 -3.59 0.55 | 0.11 0.12 -0.06 | 0.00 0.00 | 2.76 2.74", "O12 | -2.05 -5.06 1.72 | 0.00 -0.01 0.01 | 0.00 0.00 | -1.40 -1.41", "O13 | -0.09 0.61 6.01 | 0.01 -0.02 -0.03 | 0.00 0.03 | -1.36 -1.35"]}, "curves_in_HSE06": {"columns": "x | Q in u½Å | the cell's energy in eV above its own minimum, of La_Hf–Sr_Hf(-1) | of La_Hf–Sr_Hf(-2). Brackets mark a point that the curve leaves out, as one charge's electrons are changing their state there or before it, and a dash one that wasn't obtained.", "points": ["-0.26 | -1.74 | 2.655 | (6.378)", "-0.21 | -1.37 | 1.445 | (5.138)", "-0.15 | -0.96 | 0.633 | (4.287)", "-0.09 | -0.61 | 0.231 | (3.836)", "0.00 | 0.00 | 0.000 | (3.420)", "0.11 | 0.73 | 0.223 | 2.725", "0.22 | 1.47 | 0.722 | 1.814", "0.33 | 2.20 | 1.300 | 1.213", "0.44 | 2.93 | 1.811 | 0.893", "0.56 | 3.67 | 2.160 | 0.738", "0.67 | 4.40 | 2.319 | 0.584", "0.78 | 5.13 | 2.338 | 0.328", "0.89 | 5.86 | (2.312) | 0.096", "1.00 | 6.60 | (2.340) | 0.000", "1.14 | 7.52 | (2.605) | 0.209", "1.23 | 8.11 | (3.070) | 0.644", "1.32 | 8.71 | – | 1.454", "1.40 | 9.27 | – | 2.664"]}, "host_crystal": {"primitive_cell_Å": ["5.1136 0.0000 -0.0068", "0.0000 5.1816 0.0000", "-0.8647 0.0000 5.2237"], "supercell_matrix": [[-1, 2, -1], [1, 2, 1], [2, -1, -1]], "nearest_image_Å": 12.4, "means_over_directions_in_r²SCAN": {"optical_permittivity": 4.55, "static_permittivity": 17.6, "mean_longitudinal_optical_phonon_meV": 83}, "masses_of_one_band_and_valley_in_HSE06": {"electron": {"density_of_states": 1.6, "harmonic_mean": 1.3}, "hole": {"density_of_states": 3.1, "harmonic_mean": 2.7}}}, "notes_on_the_results": {"notes_with_values_in_HSE06_unless_they_name_another_method": ["At the other charge's structure La_Hf–Sr_Hf(-1) has a lower electronic state than the one whose values are given: by 0.64 eV in HISS (net spin 2 μB).", "This La_Hf–Sr_Hf(-2) lies 0.27 eV above the lowest that was found at that charge, and so is metastable. The level between the two charges' lowest states is at 1.90 eV from the valence band's edge.", "La_Hf–Sr_Hf(-2) is never the lowest charge (a negative U), by at least 0.27 eV: -1 and -3 are equal at 1.63 eV from the valence band's edge.", "In HSE06, DD-r²SCAN, HISS and r²SCAN the carrier changes its orbital on the defect between the minima. The curves keep to one orbital, so barriers beyond that change are less sure.", "In HSE06, DD-r²SCAN and HISS an atom moves by over 0.6 Å, so one straight vibration describes the change only roughly.", "In r²SCAN a curve has a hump between the minima, so the straight line is a poor path, and its barriers, phonon energies and cross-sections may be far off."]}, "run_times": ["HSE06 relaxation and search for lower electronic states in our DFT code, 4 runs (144 atoms): 39 to 70 s each on one H100.", "HSE06 in our DFT code: both charges' relaxations, the points of both curves, and the searches for lower electronic states (144 atoms): 375 s on one H100.", "HSE06 relaxation of the perfect supercell, and band edges in the primitive cell, in our DFT code (144 atoms): 19 s on one H200.", "HSE06 electron–phonon couplings with the band edges in our DFT code (144 atoms): 75 s on one H100.", "DD-r²SCAN in our DFT code: both charges' relaxations, the points of both curves, and the searches for lower electronic states (144 atoms): 451 s on one H100.", "DD-r²SCAN relaxation of the perfect supercell, and band edges in the primitive cell, in our DFT code (144 atoms): 17 s on one H200.", "HISS in our DFT code: both charges' relaxations, the points of both curves, and the searches for lower electronic states (144 atoms): 528 s on one H100.", "HISS relaxation of the perfect supercell, and band edges in the primitive cell, in our DFT code (144 atoms): 49 s on one H200.", "r²SCAN in our DFT code: both charges' relaxations, the points of both curves, and the searches for lower electronic states (144 atoms): 2,010 s on 32 vCPUs (AMD EPYC 9755).", "r²SCAN relaxation of the perfect supercell, and band edges in the primitive cell, in our DFT code (144 atoms): 20 s on 32 vCPUs (AMD EPYC)."]}